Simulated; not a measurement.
{"formula": "SbSe2", "space_group": "C2/m", "property": "phonon spectrum", "method": {"name": "harmonic phonons by finite displacements in r²SCAN+rVV10", "program": "The DFT code for the forces and phonopy 4.13 for the interpolation, with our own scripts for the force constants and sums", "known_error": "In our tests of r²SCAN on insulators without moments, the highest optical frequency at Γ, without any longitudinal shift, was typically 1.3% from the measured one (91 crystals) and the entropy at 298 K 1.2% (62), with nine in ten within about 6 and 4%, but one soft polar mode was 30% too low."}, "notes": ["The force constants are from frozen waves at 6 distinct wavevectors, on a superlattice that is at least 8 Å across.", "The LO–TO splitting is from Born charges and ε∞ found by perturbation theory with r²SCAN.", "The sums over the modes are given whether or not the crystal survives to each temperature, and leave out anharmonicity and thermal expansion.", "An instability between the calculated wavevectors could be missed, as could a weak one to a uniform strain.", "The Debye temperature is that of a Debye spectrum with the same mean frequency, and can lie far from the usual one, which rests on the sound waves.", "The dispersion's lines are in the reciprocal axes of the conventional cell, and run from Γ up to the wave that doubles the primitive cell. A point with * is interpolated, which is least sure for the lowest branches, and can make a real mode imaginary. At ζ = 0 the longitudinal modes have their shift for that direction. On a superlattice under 10 Å across, a low mode with * can be off by half or more, as one was in our test of HfVGe.", "Wavevectors q are in the reciprocal axes of the conventional cell.", "The values leave out spin–orbit coupling.", "The remaining notes are on the crystal's structure and ground state.", "Without spin–orbit coupling, a narrow gap in r²SCAN+rVV10 of a compound of Sb, Te, Hg or Tl can be too wide as well as too narrow."], "caution": "Some of these results are doubtful; see the notes after them.", "structure": {"cell": {"a": 16.319, "b": 4.06, "c": 12.188, "beta": 125.35}, "sites": [["Sb", "4i", 0.1191, 0, 0.4163], ["Sb", "4i", 0.1879, 0, 0.076], ["Se", "4i", 0.1635, 0, 0.8455], ["Se", "4i", 0.2913, 0, 0.6509], ["Se", "4i", 0.4119, 0, 0.4441], ["Se", "4i", 0.4672, 0, 0.0652]], "relaxed_in": "r²SCAN+rVV10", "starting_structure": "a calculated one from the Alexandria database"}, "values": {"has_imaginary_modes": false, "highest_frequency_cm-1": 261, "optical_frequencies_at_gamma_cm-1": [22, 28, 37, 44, 48, 52, 54, 62, 62, 67, 85, 88, 92, 109, 115, 120, 121, 130, 137, 139, 141, 154, 154, 155, 162, 164, 168, 211, 216, 219, 229, 257, 261], "frequencies_at_zone_boundary_cm-1": {"q = (1, 0, 0)": [12, 24, 31, 34, 35, 36, 42, 44, 64, 68, 69, 79, 81, 86, 86, 98, 109, 114, 118, 124, 127, 131, 142, 147, 148, 151, 156, 160, 184, 184, 212, 214, 226, 231, 255, 258], "q = (0, 0, 1/2)": [15, 18, 21, 22, 31, 37, 38, 47, 48, 59, 60, 62, 68, 87, 88, 90, 113, 115, 116, 120, 132, 137, 138, 141, 155, 156, 159, 160, 164, 169, 212, 214, 226, 230, 257, 261], "q = (1, 0, 1/2)": [17, 22, 30, 31, 40, 41, 46, 46, 59, 63, 68, 80, 81, 86, 87, 99, 109, 113, 118, 123, 127, 131, 139, 147, 149, 150, 157, 160, 188, 188, 211, 213, 227, 230, 255, 258], "q = (1/2, 1/2, 0)": [38, 44, 44, 49, 54, 57, 58, 66, 68, 73, 76, 79, 81, 88, 103, 106, 110, 115, 123, 129, 131, 132, 133, 136, 139, 141, 146, 150, 159, 169, 214, 216, 218, 219, 255, 258], "q = (1/2, 1/2, 1/2)": [38, 42, 47, 47, 54, 57, 63, 65, 71, 72, 76, 79, 85, 85, 104, 106, 111, 113, 122, 129, 130, 132, 134, 137, 138, 140, 149, 149, 162, 168, 215, 217, 218, 219, 255, 258]}, "dispersion_cm-1": {"(ζ, 0, 0)": {"ζ = 0": [0, 0, 0, 22, 29, 37, 44, 48, 53, 54, 62, 62, 67, 85, 88, 92, 109, 115, 120, 121, 134, 137, 139, 141, 154, 155, 162, 164, 168, 180, 211, 216, 221, 229, 257, 261], "ζ = 1/2*": [9, 15, 22, 34, 39, 41, 46, 47, 54, 54, 57, 72, 79, 85, 89, 95, 109, 115, 116, 120, 133, 137, 138, 141, 150, 158, 158, 160, 177, 183, 211, 214, 224, 230, 256, 259], "ζ = 1": [12, 24, 31, 34, 35, 36, 42, 44, 64, 68, 69, 79, 81, 86, 86, 98, 109, 114, 118, 124, 127, 131, 142, 147, 148, 151, 156, 160, 184, 184, 212, 214, 226, 231, 255, 258]}, "(0, ζ, 0)": {"ζ = 0": [0, 0, 0, 23, 28, 44, 48, 52, 54, 58, 62, 67, 85, 88, 92, 109, 114, 120, 121, 130, 137, 139, 141, 154, 154, 155, 162, 164, 166, 168, 211, 216, 219, 229, 257, 261], "ζ = 1/2*": [41, 44, 45, 47, 55, 60, 62, 67, 70, 71, 72, 79, 81, 82, 104, 106, 109, 115, 126, 128, 129, 131, 132, 137, 138, 143, 146, 148, 160, 170, 215, 217, 218, 218, 255, 258], "ζ = 1": [12, 24, 31, 34, 35, 36, 42, 44, 64, 68, 69, 79, 81, 86, 86, 98, 109, 114, 118, 124, 127, 131, 142, 147, 148, 151, 156, 160, 184, 184, 212, 214, 226, 231, 255, 258]}, "(0, 0, ζ)": {"ζ = 0": [0, 0, 0, 22, 29, 37, 44, 48, 52, 54, 62, 62, 67, 85, 88, 92, 109, 115, 120, 121, 130, 137, 140, 141, 154, 154, 161, 162, 164, 168, 211, 216, 225, 229, 257, 261], "ζ = 1/4*": [9, 12, 18, 21, 27, 37, 45, 46, 48, 58, 60, 62, 67, 86, 88, 91, 110, 115, 119, 120, 131, 137, 139, 141, 155, 155, 160, 161, 164, 169, 211, 215, 226, 229, 257, 261], "ζ = 1/2": [15, 18, 21, 22, 31, 37, 38, 47, 48, 59, 60, 62, 68, 87, 88, 90, 113, 115, 116, 120, 132, 137, 138, 141, 155, 156, 159, 160, 164, 169, 212, 214, 226, 230, 257, 261]}}, "density_of_states": {"bin_width_cm-1": 20, "percent_of_modes": [1, 5, 13, 11, 9, 11, 16, 11, 5, 1, 8, 3, 5, 0]}, "mean_frequency_cm-1": 122, "mean_frequency_by_element_cm-1": {"Sb": 101, "Se": 132}, "debye_temperature_of_the_mean_frequency_K": 234, "widest_gap_cm-1": 24, "branch_groups": [{"branches": 30, "range_cm-1": [0, 190], "kinetic_energy_percent": {"Se": 65, "Sb": 35}}, {"branches": 4, "range_cm-1": [211, 231], "kinetic_energy_percent": {"Se": 63, "Sb": 37}}, {"branches": 2, "range_cm-1": [255, 261], "kinetic_energy_percent": {"Se": 100}}], "zero_point_energy_meV_per_atom": 22.7, "vibrational_free_energy_meV_per_atom": {"50 K": 21, "100 K": 15, "200 K": -13, "298 K": -51, "600 K": -214, "1000 K": -489}, "vibrational_entropy_J_per_K_mol_atoms": {"50 K": 7.5, "100 K": 18.2, "200 K": 33.0, "298 K": 42.4, "600 K": 59.5, "1000 K": 72.2}, "isochoric_heat_capacity_J_per_K_mol_atoms": {"50 K": 11.4, "100 K": 19.0, "200 K": 23.1, "298 K": 24.1, "600 K": 24.7, "1000 K": 24.9}, "isochoric_specific_heat_at_298_K_J_per_g_K": 0.258, "mean_on_site_force_constant_N_per_m": {"Sb": 99, "Se": 99}, "rms_displacement_along_one_axis_at_298_K_Å": {"Sb": 0.142, "Se": 0.127}, "rms_displacement_along_one_axis_at_0_K_Å": {"Sb": 0.045, "Se": 0.047}, "rms_displacement_by_axis_at_298_K_Å": {"Sb": {"a": 0.141, "b": 0.141, "c": 0.143}, "Se": {"a": 0.124, "b": 0.124, "c": 0.13}}}, "ground_state": {"method": "r²SCAN+rVV10", "program": "dft", "energy_above_hull_meV_per_atom": 0, "magnetic_order": "none"}, "notes_on_the_results": {"notes": ["The optical frequencies at Γ are without the shift of the longitudinal modes, which takes none above the highest.", "The zone's boundary is listed only where a wave doubles the cell. The softest mode there has 66% of its kinetic energy on Sb and 34% on Se, and moves the atoms mostly along b. Sb moves furthest.", "The displacements are rough, since they rest on long waves that slide layers, chains or molecules past one another.", "The remaining notes are on the crystal's structure and ground state.", "Learned potentials relaxed some other structures of this formula and put them higher, and DFT didn't calculate them, so one may still be lower."]}, "run_times": {"this_property": ["r²SCAN+rVV10 single point, 97 runs: from 11 s (12 atoms, 96 k-points) to 42 s (24 atoms, 48 k-points) on 16 vCPUs (AMD EPYC), summing to 45 min.", "r²SCAN DFPT permittivity and Born charges with their ground state (12 atoms, 81 k-points, 375-point k-mesh for the density and further k-points of its own for the field's response): 11 s on one H100 GPU.", "phonopy, phonon spectrum and thermal properties from given force constants (12 atoms): 3 s on 4 vCPUs (AMD EPYC).", "phonopy, phonon density of states from given force constants (12 atoms): 2 s on 4 vCPUs (AMD EPYC).", "phonopy, phonon dispersion from given force constants (12 atoms): 2 s on 4 vCPUs (AMD EPYC).", "Together these used 12 vCPU-hours and 11 s of an H100."]}}